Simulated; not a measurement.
{"property": "adsorption energy", "adsorbate": "ZrCl4", "adsorbate_name": "zirconium tetrachloride", "adsorbate_formula": "Cl4Zr", "surface": "bare Cu(111)", "series": ["Adsorption of compounds of Zr on bare Cu(111), changing the ligands", "Adsorption of the compounds MCl4 on bare Cu(111), changing the central atom M", "Adsorption of ZrCl4 on the close-packed faces of bare metals, changing the metal", "Adsorption of ZrCl4 on bare Cu, changing the face", "Adsorption of ZrCl4 on the metals, nitrides and oxides that meet in selective deposition, changing the surface"], "definition": "The energy of the slab with one adsorbate, less those of the relaxed clean slab and the free adsorbate, so that a negative one means binding. It has no zero-point, thermal or spin–orbit term.", "method": "Plane-wave PAW DFT, with a dipole correction and Gaussian smearing of 0.2 eV, extrapolated to none. r²SCAN+rVV10 relaxed the slabs at a cutoff of 570 eV with a shifted 2×2 mesh, and their energies are single points with a shifted 4×4 mesh. rev-vdW-DF2 and vdW-DF2 each relaxed the lowest structure and its references again, with no search of its own (so a looser form may be lower in it) and with the slab scaled to its own lattice, at 510 eV (570 for vdW-DF2). The free adsorbate is in a box, at Γ with 0.01 eV of smearing. The DFT code's cutoffs are the middle of a smooth edge, and its single points have its search for lower electronic states. The slab's runs have no spin.", "slab": "The slab was cut from the bulk crystal, with 4 atomic layers. The lowest 2 are held at the bulk's places. Its cell has 64 Cu, and one adsorbate on one side, which is 1.14 per nm².", "search": "The learned potential PET-MAD with D3 and another learned potential proposed poses from 208 starts and 48 further moves. DFT took a few steps in 10 trials, and went on to relax 4. The search was for the whole molecule, and didn't look for its reactions, whose products may lie much lower. Starts were put in contact, so a barrier may lie between the gas and a structure here.", "known_errors": "Against 16 measured energies of NH₃ and small organic molecules on Cu, Ag, Au and Pt, r²SCAN+rVV10 failed our check. It missed them by 0.22 eV on average (31% of their mean), always binding too strongly, and changes between like cases by 0.22 eV (42%). The other methods' errors in the energies were 11% in rev-vdW-DF2, 34% in vdW-DF2 and 55% in RPBE (4 cases). None of those adsorbates had Cl or Zr. Against the RPA on its own structures, on Cu, Ru, Mo and TiN, r²SCAN+rVV10 bound molecules more strongly by 0.42 eV on average (44%, in 38 cases), and atoms and radicals by 0.45 eV (12%, in 17). rev-vdW-DF2 did so by 21% and 13%. In 70 random cases, two searches that were at least as thorough as this one differed by over 0.05 eV in five (by up to 1.2 eV, or about 50%), and in a sixth only one of them found a minimum with the molecule whole. So a lower structure is missed in a few per cent or more. In 25 cases, 1.3 to 2 times the area moved the energy by 0.02 eV on average (1%), and 0.19 at most. On ten metallic faces two more held layers moved CO's and O's energies by 0.06 eV on average (2%), and by 0.13 at most.", "adsorption_energy_eV": {"r²SCAN+rVV10": -1.39, "rev-vdW-DF2": -0.91, "vdW-DF2": -0.25}, "agreement": "The 3 functionals agree on the sign. They span 1.14 eV, or 82% of r²SCAN+rVV10's value.", "log10_of_the_desorption_rate_per_s": {"about": "Only an estimate, which takes the binding energy for the barrier. Its prefactor of 1e16 per second is assumed, and could be off by two or three powers of ten. Each 0.1 eV of error in the energy is about another, and r²SCAN+rVV10 mostly binds too strongly, so the true rate is probably higher, and may lie outside the range. A reaction may come first.", "150 °C": {"r²SCAN+rVV10": -1, "range_over_the_functionals": [-1, 13]}, "300 °C": {"r²SCAN+rVV10": 4, "range_over_the_functionals": [4, 14]}}, "in_r²SCAN+rVV10": {"geometry": {"about": "A bond here is a distance within 0.4 Å of the sum of two covalent radii, or 0.3 Å with H.", "binding": "Its Zr is bonded to 5 Cu of the surface; 4 of its Cl are each bonded to 1 Cu of the surface.", "bonds_to_the_surface": {"adsorbate Zr (which had bonds to 4 Cl) to surface Cu": {"ang": [2.43, 3.22, 3.24, 3.26, 3.26], "bond_index_ICOBI": [0.58, 0.11, 0.11, 0.1, 0.1]}, "adsorbate Cl (which had bonds to 1 Zr) to surface Cu": {"ang": [2.48, 2.49, 2.5, 2.53], "bond_index_ICOBI": [0.11, 0.11, 0.11, 0.1]}}, "height_of_its_lowest_Zr_over_the_outermost_Cu_ang": 2.17, "its_most_changed_bonds_free_and_adsorbed_ang": {"Zr–Cl": [[2.323, 2.478], [2.323, 2.477], [2.323, 2.476], [2.324, 2.474]]}, "largest_move_in_the_slab_but_for_H_ang": {"Cu": 0.25}, "shortest_distance_to_its_periodic_images_ang": 5.42}, "parts_of_the_energy_eV": {"straining_the_slab": 0.32, "straining_the_adsorbate": 2.49, "between_its_periodic_images_without_the_slab": 0.01, "joining_the_two_in_those_shapes": -4.21}, "rVV10's_term_within_the_whole_eV": -0.73, "bader_charges_e": {"net_on_the_adsorbate's_atoms": -0.43, "at_its_closest_bonds_before_and_after": {"adsorbate Cl (which had bonds to 1 Zr)": [-0.59, -0.63], "adsorbate Zr (which had bonds to 4 Cl)": [2.35, 2.09], "surface Cu": [-0.03, -0.4]}}, "dipole_of_the_free_adsorbate_debye": 0.01, "work_function_clean_and_covered_eV": [4.93, 4.99], "d_band_centre_of_the_clean_site_from_the_fermi_level_eV": {"Cu": -2.6}, "vibrations": {"about": "Harmonic and unscaled. The slab is fixed but for atoms bonded to the adsorbate (unless 6.5 or more times as heavy as their partner), so some modes are partly the slab's. The zero-point change is with all of it fixed. The adsorbed list has only modes with over 12% of their kinetic energy on the adsorbate, so it may lack the Cu–Zr stretching against the surface, in which mostly the slab's lighter atom moves. Modes against the surface are rough, and those under 100 cm⁻¹ aren't listed.", "free_per_cm": [425, 423, 422, 373, 105, 104, 104], "adsorbed_per_cm": [301, 298, 291, 282, 255, 167, 158, 141, 138, 131, 129, 127, 113, 112], "change_of_zero_point_energy_on_adsorption_eV": 0.0}, "other_relaxed_structures": [{"binding": "Its Zr is bonded to 4 Cu of the surface; 3 of its Cl are each bonded to 1 Cu of the surface.", "closest_bonds": ["adsorbate Zr (which had bonds to 4 Cl) to surface Cu, 2.50 Å", "adsorbate Zr (which had bonds to 4 Cl) to surface Cu, 3.06 Å"], "energy_from_the_same_zero_eV": -1.37}], "structure": {"about": "In Å, from the slab's nearest atom, with z along the outward normal.", "cell_ang": [[10.07, 0.0, 0.0], [-5.035, 8.721, 0.0], [0.0, 0.0, 27.0]], "adsorbate": ["Zr 0.01 0.01 2.43", "Cl 1.68 1.80 2.82", "Cl -1.73 1.73 2.81", "Cl -1.67 -1.78 2.81", "Cl 1.75 -1.71 2.80"], "nearest_atoms_of_the_slab": ["Cu 0.00 0.00 0.00", "Cu 1.28 2.16 0.39", "Cu -1.28 -2.17 0.38", "Cu -1.29 2.16 0.38", "Cu 1.27 -2.18 0.37", "Cu 2.54 0.00 0.22", "Cu -2.54 0.00 0.22", "Cu 3.80 -2.20 0.24", "Cu -3.80 2.18 0.24", "Cu 3.79 2.18 0.24", "Cu -3.80 -2.20 0.24", "Cu 2.51 4.36 0.23", "Cu -2.51 4.36 0.24"]}}, "as_the_other_functionals_relaxed_it": {"rev-vdW-DF2": {"lattice_longer_by_percent": 1.3, "bond_from_its_Zr_to_Cu_ang": 2.46}, "vdW-DF2": {"lattice_longer_by_percent": 5.4, "binding": "Its Zr is bonded to 1 Cu of the surface; 2 of its Cl are each bonded to 1 Cu of the surface.", "bond_from_its_Zr_to_Cu_ang": 2.8}}, "orbital_levels_from_the_vacuum_eV": {"about": "An empty level within 1.2 eV of the vacuum is left out.", "r²SCAN+rVV10": {"free_adsorbate": {"highest_filled": -8.67, "lowest_empty": -3.37}}}, "runs_below": "They are those on the slab with its adsorbate, and any that ran out of memory. The references' had like inputs, and are left out with their warnings. The first steps were stopped after six on purpose, which the DFT code can call a failure.", "run_times": ["relaxations with a learned potential, and not DFT (69 atoms): 30 s on one shared H100.", "search for poses with the learned potential PET-MAD-S 1.6.0 and D3 (69 atoms): 750 s on 16 vCPUs (AMD EPYC).", "r²SCAN+rVV10 first steps from several poses in the DFT code, 3 runs (69 atoms): 401 to 968 s each on 8 vCPUs (AMD EPYC).", "r²SCAN+rVV10 relaxation, 3 runs (69 atoms): 283 to 570 s each on 8 vCPUs (AMD EPYC).", "r²SCAN+rVV10 forces at displaced structures, for vibrations, in the DFT code (69 atoms): 3,995 s on 8 vCPUs (AMD EPYC).", "r²SCAN+rVV10 single point, 2 runs (69 atoms): 233 to 594 s each on 16 vCPUs (AMD EPYC).", "rev-vdW-DF2 relaxation (69 atoms): 114 s on 8 vCPUs (AMD EPYC).", "rev-vdW-DF2 single point (69 atoms): 67 s on 16 vCPUs (AMD EPYC).", "vdW-DF2 relaxation (69 atoms): 635 s on 8 vCPUs (AMD EPYC).", "vdW-DF2 single point (69 atoms): 125 s on 16 vCPUs (AMD EPYC)."]}